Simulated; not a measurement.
{"formula": "AsSeI", "space_group": "P2_1/c", "property": "an insulator's quasiparticle gap, as photoemission measures it", "method": {"name": "G₀W₀, starting from the crystal as relaxed in r²SCAN+rVV10", "program": "dft", "settings": {"start": "PBE"}, "as_run": ["G₀W₀ from PBE, by the DFT code, on the structure that r²SCAN+rVV10 relaxed in the DFT code, with the screening's full dependence on frequency and without spin–orbit coupling or phonons."], "by_quantity": ["band gap, least direct gap: G₀W₀ from PBE"], "in_general": "One step of many-body perturbation theory corrects a starting functional's band edges for screened exchange and correlation. Excitons, phonons and spin–orbit coupling, which usually lower absorption edges, are left out. Started from r²SCAN it averaged 0.1 eV above 24 simple solids' measured gaps, and started from HSE06 0.3, scattering by 0.2. From r²SCAN, shallow filled d levels left gaps too narrow, by 1.4 eV in CuCl and 0.5 in ZnO, probably partly because our basis is incomplete. The DFT code calculates the quasiparticle levels. Our own scripts extrapolate them in plane waves and k-points, interpolate the corrections onto the crystal's denser bands, and for heavy atoms may estimate spin–orbit coupling from its effect in r²SCAN.", "caveats": ["One step of GW depends on its start. From PBE it usually leaves gaps too narrow, most with shallow filled d levels, or where it more than doubles PBE's gap."]}, "notes": ["G₀W₀ from PBE, by the DFT code, on the structure that r²SCAN+rVV10 relaxed in the DFT code, with the screening's full dependence on frequency and without spin–orbit coupling or phonons."], "structure": {"cell": {"a": 8.903, "b": 4.097, "c": 13.001, "beta": 130.51}, "sites": [["As", "4e", 0.2207, 0.1269, 0.3616], ["Se", "4e", 0.0882, 0.5458, 0.1853], ["I", "4e", 0.3587, -0.0036, 0.0808]], "relaxed_in": "r²SCAN+rVV10", "starting_structure": "a measured one from the Crystallography Open Database"}, "values": {"band_gap_by_G₀W₀_from_PBE_in_eV": 2.05, "least_direct_gap_by_G₀W₀_from_PBE_in_eV": 2.12, "excess_of_the_least_direct_gap_over_the_band_gap_by_G₀W₀_from_PBE_in_eV": 0.06}, "notes_on_the_results": {"notes": ["Band gap by G₀W₀: 2.05 eV, indirect, from Γ to the zone-boundary point k = (0.5, 0, 0). The least direct gap is 2.12 eV, at the zone-boundary point k = (0.5, 0, 0). Here k is in the reciprocal axes of the conventional cell.", "In PBE, G₀W₀'s two edge states lie 1.32 eV apart. With bare exact exchange in place of PBE's exchange and correlation they would lie 7.0 eV apart, so screening takes back 4.9 eV. The quasiparticles' weights Z are 0.74 at the top and 0.76 at the bottom.", "Convergence: 20 k-points, with the screening and the empty bands cut off at 100 eV, give an unconverged 2.00 eV. Extrapolating the mesh, from 8 and 20 points, changes that by 0.00 eV. Extrapolating the basis, by runs with harder PAW files and cutoffs of up to 260 eV on a coarser mesh, and by a remainder that is fitted to higher cutoffs in small cells, changes it by +0.05 eV. The numerical error is about ±0.06 eV, mostly from the basis.", "Spin–orbit coupling narrows r²SCAN's gap by 0.05 eV."], "on_the_method": {"caveats": ["The numerical error is about ±0.06 eV, mostly from the basis."], "uncertainty_of_the_calculation": {"band gap": "0.06 eV"}}}, "run_times": {"this_calculation": ["G₀W₀@PBE quasiparticle energies with their ground state, 4 runs (12 atoms): from 1.8 min (2 k-points, 915 bands, 100 eV screening cutoff) to 6.5 min (8 k-points, 915 bands, 100 eV screening cutoff) on 4 vCPUs, summing to 17 min.", "G₀W₀@PBE quasiparticle energies with their ground state, 2 runs (12 atoms): 17 min (2 k-points, 3,528 bands, 260 eV screening cutoff) and 22 min (20 k-points, 915 bands, 100 eV screening cutoff) on 16 vCPUs (Intel Xeon).", "r²SCAN+rVV10 single point with band energies (12 atoms, 30 k-points, bands at 7 k-points): 24 s on 4 vCPUs (Intel Xeon).", "r²SCAN single point, 2 runs (12 atoms): 16 s (30 k-points) and 32 s (108 k-points) on 4 vCPUs (Intel Xeon).", "r²SCAN single point with band energies (12 atoms, 30 k-points, bands at 85 k-points): 11 s on 16 vCPUs (AMD EPYC).", "r²SCAN single point with band energies, 2 runs (12 atoms, 30 k-points): 16 s (bands at 22 k-points) and 18 s (bands at 2 k-points) on 4 vCPUs.", "r²SCAN+SOC single point with band energies (12 atoms, 30 k-points, with a search for the band edges over many further k-points): 9.8 min on 16 vCPUs (AMD EPYC).", "Together these used 14 vCPU-hours."]}}